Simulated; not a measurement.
{"fragment": "COH", "formula": "CHO", "face": "Mo₃Si(110)", "about": "Part of a network of reactions for the thermal atomic layer deposition of Mo3Si on itself. The slab was cut from the crystal at rev-vdW-DF2's lattice (a = 4.891 Å), and is 6.7 Å thick, with its lowest 44% of atoms held and Si outermost. In rev-vdW-DF2 it had the lowest surface energy of 15 endings of 5 low-index faces that aren't polar, each in its smallest cell, at chemical potentials midway between those of the film's equilibria with its two neighbouring solids. In rev-vdW-DF2's tests of this slab with Cl, CO and an adatom, a finer k-mesh than the energies' moved an energy of adsorption by up to 0.008 eV (0.5%), a wider cell (where the site was the same) by 0.005 eV (0.3%), and more held layers by 0.05 eV (3.1%), where the percentages are of those energies' mean size.", "method": "Plane-wave PAW DFT. rev-vdW-DF2 made the structures and vibrations, from starts that learned potentials proposed, and r²SCAN+rVV10, optB88-vdW and RPBE are single points on those structures. optB88-vdW is close kin to rev-vdW-DF2, so their agreement shows little, and RPBE has no dispersion, so it binds large fragments too weakly. A star marks what is adsorbed. Each fragment is alone in its cell on a clean face, where a film that grows is crowded and rough. Energies are electronic, with no zero-point energy unless they say so. The slab is Mo48Si24, with its lowest 32 atoms held, in a cell of 1.35 nm² by 22.5 Å, with a dipole correction. Its k-mesh is 2×2 shifted for structures and 3×3 shifted for energies, which are extrapolated from a Gaussian smearing of 0.2 eV. Each energy had a search for lower electronic states. rev-vdW-DF2's also tested for a magnet, and the other methods have spin only where it found one. Free molecules and solids were relaxed in rev-vdW-DF2 too, in cells and meshes of their own, and each method has one cutoff for them and the slab. Atoms count as bonded within 1.22 times the sum of their covalent radii plus 0.1 Å, and hollows of different stacking aren't told apart. Wavenumbers are with the slab held still, so by the reduced mass the stretch of a bond to one of its atoms is too low, by up to about half where that atom is much the lighter.", "search": "The learned potential PET-MAD relaxed 40 starts, which were made by docking it at random sites. It then tried 16 changes to the lowest. Another learned potential relaxed 96 more starts. DFT relaxed 5 of the proposed structures.", "known_errors": ["Against 9 binding energies of H, O and small molecules on Ru, Rh and Ir, derived from measurements, the mean absolute error was 0.33 eV (29% of the mean size) in rev-vdW-DF2, 0.49 (43%) in r²SCAN+rVV10, 0.33 (29%) in optB88-vdW and 0.29 (25%) in RPBE. In rev-vdW-DF2, all of them were too strong. RPBE's error is mostly that of NH₃ and two alkanes, which it binds too weakly or not at all. In rev-vdW-DF2, 7 differences between them of over 0.2 eV (0.61 on average) were 25% off, and 100% had the right sign. So rev-vdW-DF2 missed our pass mark (0.2 eV and 25%, with differences under 50% off and 85% right in sign). Trends between faces are barely tested. No measured case had a halogen, a precursor or a large ligand, or was on Mo or a compound.", "A random 75 early fragments were searched again, about three times as hard and from another seed. In rev-vdW-DF2 that found a state over 0.1 eV lower (3% of a mean formation energy) in 6 of them, by at most 0.8 eV. The larger ones among them had had about 50 to 65 starts on PET-MAD, where later ones have 112."], "formation_energy_eV": {"reaction": "CH4(g) + H2O(g) → COH* + 2.5 H2(g)", "rev-vdW-DF2": 2.03, "r²SCAN+rVV10": 2.31, "optB88-vdW": 2.05, "RPBE": 2.59, "range": "0.56 eV, 25% of their mean size (0.28 eV without RPBE)", "signs": "agree"}, "in_rev-vdW-DF2": {"bonded": "C to 2 Mo and 2 Si", "bonds_to_the_slab_Å": {"C1–Mo(s)": [2.12, 2.12], "C1–Si(s)": [2.31, 2.31]}, "own_bonds_Å": {"C1–O2": 1.36, "O2–H3": 0.98}, "bader_charge_e": -0.8, "bader_charges_e": {"C1": -0.29, "O2": -1.07, "H3": 0.56}, "work_function_eV": {"clean": 4.7, "with_it": 4.58}, "d_band_centre_of_the_bonded_atoms_when_clean_eV": -0.28, "largest_move_of_a_slab_atom_Å": 0.08, "wavenumbers_cm-1": "85 164 265 369 380 438 1108 1234 3558", "poses_and_their_eV_above_it_on_the_structures_mesh": [["C to 2 Mo and 2 Si", 0.0], ["C to 2 Mo and 1 Si", 0.08]], "structure_Å": "C1 0.00 0.00 0.94; O2 -0.04 -0.02 2.30; H3 0.85 0.13 2.66; Mo(s) -1.52 -0.12 -0.52; Mo(s) 1.52 0.12 -0.53; Si(s) 0.06 -2.10 0.00; Si(s) -0.07 2.11 0.00"}, "run_times": ["a search for a fragment's poses with the learned potential PET-MAD (75 atoms): 171 s on 16 vCPUs (AMD EPYC).", "relaxations with a learned potential, and not DFT (75 atoms): 5 s on one shared H100.", "rev-vdW-DF2 relaxation of a slab, 6 runs (72 to 75 atoms): 31 to 254 s each on 16 vCPUs (AMD EPYC, Intel Xeon).", "rev-vdW-DF2 single point on a slab, with a search for lower electronic states, 4 runs (72 to 75 atoms): 19 to 374 s each on 16 vCPUs (AMD EPYC).", "r²SCAN+rVV10 single point on a slab, with a search for lower electronic states, 2 runs (72 to 75 atoms): 95 to 196 s each on 16 vCPUs (AMD EPYC).", "optB88-vdW single point on a slab, with a search for lower electronic states, 2 runs (72 to 75 atoms): 30 to 74 s each on 16 vCPUs (AMD EPYC, Intel Xeon).", "RPBE single point on a slab, with a search for lower electronic states, 2 runs (72 to 75 atoms): 39 to 68 s each on 16 vCPUs (AMD EPYC).", "rev-vdW-DF2 force constants of an adsorbate by finite differences in the DFT code (75 atoms): 449 s on 16 vCPUs (AMD EPYC)."]}